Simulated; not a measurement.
{"series": "Wet etching of Si(OH)₂F–OSi(OH)₃, with 3 further water molecules", "what_changes": "the etchant", "about": "These values are gathered from the members' own records, and the series may have further members that aren't given here. A pair of members is compared in the methods that have both. The methods disagree on it if two put it in opposite orders, each by more than any stated margin, and it's otherwise too close to tell if one is within that margin. Signs are counted likewise. A percentage is null where the mean size is within the margin. Agreement between methods doesn't show that they're right.", "quantities": [{"quantity": "the free-energy barrier at 25 °C, in kJ/mol, as the largest rise from the separate reactants, their complex or an intermediate", "methods_and_checks": ["Each cluster is a free molecule, whose name gives the bond that breaks after a dash, or as atoms 1 and 2 of its SMILES, and one step's rate isn't a film's etch rate. The functionals' values are def2-TZVPD single points by PySCF 2.15.1, in SMD water unless another continuum is named, on B3LYP-D4's structures, which a learned potential proposed, and with B3LYP-D4's vibrations. Any CCSD(T) is Psi4 1.11's DLPNO, with MP2's correction to the basis limit and ωB97M-V's solvation. The separate reactants are the cluster alone, and the etchant with its waters, each at 1 mol/L but for water, which is pure. Every method's barrier is along the path whose top is the lowest found by ωB97M-V, though it may start from a minimum beside that path, and every method's highest free energy is on that same path, which needn't be the lowest by the other methods. These calculations missed their check against measurements. ωB97M-V's barriers are 13 kJ/mol (17%) off on average for molecules in water, and order 49 of 53 clearly different pairs rightly, but its differences are about as far off as the measured ones are large. Against films' etch rates it's 27 kJ/mol (30%) off for Si, Ge and their compounds, and 44 (54%) too low for metals' oxides. It orders only 24 of 35 clear pairs of films rightly, and wrongly makes nitride faster than silica in dilute HF, and Ge slower than Si in H₂O₂.", {"for": ["OH⁻", "H₃O⁺ (hydrolysis)", "water, helped by HF", "water, helped by H₃PO₄", "water, helped by H₂PO₄⁻", "water, helped by H₂SO₄", "water, helped by NH₃", "water, helped by NH₄⁺", "water, helped by ethylenediamine", "OH⁻ with N(CH₃)₄⁺"], "about": "Water's own path also runs in such a bath, so a barrier above water's doesn't mean that this etchant slows the step."}, {"for": ["H₃O⁺ (hydrolysis)"], "about": "H₃O⁺ has to stay beside the bond, and one of its own few waters attacks, so its barrier is probably higher than in a bath. "}, {"for": ["two HF", "HF with H₃O⁺", "F⁻ with NH₄⁺", "HF₂⁻ with NH₄⁺", "HF with HCl", "HF with acetic acid", "HF with H₃PO₄", "H₃PO₄ with H₃O⁺", "H₂SO₄", "water, helped by H₂SO₄", "HCl", "OH⁻ with N(CH₃)₄⁺"], "about": "The etchant's parts start together, and the cost of bringing them together from a dilute bath is left out."}], "members": [{"member": "water", "note": "Associative.", "ωB97M-V": 50.8, "PBE0-D3(BJ)": 56.0, "r²SCAN-D4": 52.4, "LC-ωPBE-D3(BJ)": 53.0, "CCSD(T)": 61.8, "ωB97M-V in C-PCM": 53.0}, {"member": "OH⁻", "note": "Associative.", "ωB97M-V": 41.1, "CCSD(T)": 44.3, "ωB97M-V in C-PCM": 44.3}, {"member": "H₃O⁺ (hydrolysis)", "note": "Associative.", "PBE0-D3(BJ)": 75.6, "r²SCAN-D4": 70.3, "LC-ωPBE-D3(BJ)": 79.0, "CCSD(T)": 91.0, "ωB97M-V in C-PCM": 85.6}, {"member": "HF", "note": "Associative.", "ωB97M-V": 37.1, "PBE0-D3(BJ)": 42.0, "r²SCAN-D4": 34.7, "CCSD(T)": 47.8, "ωB97M-V in C-PCM": 40.2}, {"member": "F⁻", "note": "Associative.", "ωB97M-V": 65.4, "PBE0-D3(BJ)": 67.9, "r²SCAN-D4": 61.0, "LC-ωPBE-D3(BJ)": 67.1, "CCSD(T)": 65.5, "ωB97M-V in C-PCM": 60.6}, {"member": "HF₂⁻", "note": "Associative.", "ωB97M-V": 41.5, "PBE0-D3(BJ)": 49.7, "r²SCAN-D4": 45.7, "LC-ωPBE-D3(BJ)": 52.4, "CCSD(T)": 50.0, "ωB97M-V in C-PCM": 39.6}, {"member": "two HF", "note": "Associative. Its zero leaves out the coming together of HF and HF from a dilute bath, whose free energy is +4 kJ/mol by ωB97M-V at 1 mol/L, from three waters round each.", "ωB97M-V": 42.4, "PBE0-D3(BJ)": 41.3, "r²SCAN-D4": 30.2, "LC-ωPBE-D3(BJ)": 45.7, "ωB97M-V in C-PCM": 49.7}, {"member": "H₂F₃⁻", "note": "Associative.", "ωB97M-V": 23.6, "PBE0-D3(BJ)": 38.2, "r²SCAN-D4": 33.0, "LC-ωPBE-D3(BJ)": 33.7, "ωB97M-V in C-PCM": 27.1}, {"member": "HF with H₃O⁺", "note": "Associative. Its zero leaves out the coming together of HF and H₃O⁺ from a dilute bath, whose free energy is +21 kJ/mol by ωB97M-V at 1 mol/L, from three waters round each.", "ωB97M-V": 39.5, "PBE0-D3(BJ)": 39.6, "r²SCAN-D4": 35.7, "LC-ωPBE-D3(BJ)": 44.5, "CCSD(T)": 47.9, "ωB97M-V in C-PCM": 43.6}, {"member": "F⁻ with NH₄⁺", "note": "Associative. Its zero leaves out the coming together of F⁻ and NH₄⁺ from a dilute bath, whose free energy is −6 kJ/mol by ωB97M-V at 1 mol/L, from three waters round each.", "ωB97M-V": 62.1, "PBE0-D3(BJ)": 60.3, "r²SCAN-D4": 57.8, "LC-ωPBE-D3(BJ)": 70.9, "ωB97M-V in C-PCM": 53.1}, {"member": "HF₂⁻ with NH₄⁺", "note": "Associative. Its zero leaves out the coming together of HF₂⁻ and NH₄⁺ from a dilute bath, whose free energy is +11 kJ/mol by ωB97M-V at 1 mol/L, from three waters round each.", "ωB97M-V": 41.6, "PBE0-D3(BJ)": 46.3, "r²SCAN-D4": 40.0, "LC-ωPBE-D3(BJ)": 50.1, "ωB97M-V in C-PCM": 41.9}, {"member": "HF with HCl", "note": "Associative. Its zero leaves out the coming together of Cl⁻, H₃O⁺ and HF from a dilute bath, whose free energy is +45 kJ/mol by ωB97M-V at 1 mol/L, from three waters round each.", "ωB97M-V": 37.4, "PBE0-D3(BJ)": 37.5, "r²SCAN-D4": 33.2, "LC-ωPBE-D3(BJ)": 41.3, "ωB97M-V in C-PCM": 37.3}, {"member": "HF with acetic acid", "note": "Associative. Its zero leaves out the coming together of C₂H₄O₂ and HF from a dilute bath, whose free energy is +5 kJ/mol by ωB97M-V at 1 mol/L, from three waters round each.", "ωB97M-V": 34.0, "PBE0-D3(BJ)": 38.5, "r²SCAN-D4": 33.7, "LC-ωPBE-D3(BJ)": 41.4, "ωB97M-V in C-PCM": 38.6}, {"member": "HF with H₃PO₄", "note": "Associative. Its zero leaves out the coming together of HF and H₃PO₄ from a dilute bath, whose free energy is +3 kJ/mol by ωB97M-V at 1 mol/L, from three waters round each.", "PBE0-D3(BJ)": 40.3, "r²SCAN-D4": 31.8, "LC-ωPBE-D3(BJ)": 47.9, "ωB97M-V in C-PCM": 55.1}, {"member": "water, helped by HF", "note": "Associative.", "ωB97M-V": 60.1, "PBE0-D3(BJ)": 58.5, "r²SCAN-D4": 49.0, "LC-ωPBE-D3(BJ)": 62.0, "ωB97M-V in C-PCM": 73.3}, {"member": "H₃PO₄", "note": "Associative.", "ωB97M-V": 51.5, "PBE0-D3(BJ)": 58.7, "r²SCAN-D4": 54.2, "LC-ωPBE-D3(BJ)": 55.7, "ωB97M-V in C-PCM": 55.1}, {"member": "H₂PO₄⁻", "note": "Associative.", "ωB97M-V": 50.3, "PBE0-D3(BJ)": 56.1, "r²SCAN-D4": 54.2, "LC-ωPBE-D3(BJ)": 48.7, "ωB97M-V in C-PCM": 56.5}, {"member": "H₃PO₄ with H₃O⁺", "note": "Associative. Its zero leaves out the coming together of H₃PO₄ and H₃O⁺ from a dilute bath, whose free energy is +10 kJ/mol by ωB97M-V at 1 mol/L, from three waters round each.", "ωB97M-V": 69.2, "PBE0-D3(BJ)": 63.1, "r²SCAN-D4": 58.6, "LC-ωPBE-D3(BJ)": 68.5, "ωB97M-V in C-PCM": 85.1}, {"member": "water, helped by H₃PO₄", "note": "Associative.", "ωB97M-V": 49.4, "LC-ωPBE-D3(BJ)": 50.9, "ωB97M-V in C-PCM": 53.8}, {"member": "water, helped by H₂PO₄⁻", "note": "Associative.", "ωB97M-V": 60.2, "PBE0-D3(BJ)": 65.0, "r²SCAN-D4": 60.0, "LC-ωPBE-D3(BJ)": 59.2, "ωB97M-V in C-PCM": 68.8}, {"member": "H₂SO₄", "note": "Associative. Its zero leaves out the coming together of HSO₄⁻ and H₃O⁺ from a dilute bath, whose free energy is +21 kJ/mol by ωB97M-V at 1 mol/L, from three waters round each.", "ωB97M-V": 71.2, "PBE0-D3(BJ)": 71.5, "r²SCAN-D4": 67.8, "LC-ωPBE-D3(BJ)": 73.3, "ωB97M-V in C-PCM": 71.7}, {"member": "water, helped by H₂SO₄", "note": "Associative. Its zero leaves out the coming together of HSO₄⁻ and H₃O⁺ from a dilute bath, whose free energy is +13 kJ/mol by ωB97M-V at 1 mol/L, from three waters round each.", "ωB97M-V": 63.2, "PBE0-D3(BJ)": 59.5, "r²SCAN-D4": 54.9, "LC-ωPBE-D3(BJ)": 59.5, "ωB97M-V in C-PCM": 65.9}, {"member": "HCl", "note": "Associative. Its zero leaves out the coming together of Cl⁻ and H₃O⁺ from a dilute bath, whose free energy is +22 kJ/mol by ωB97M-V at 1 mol/L, from three waters round each.", "ωB97M-V": 80.3, "PBE0-D3(BJ)": 91.7, "r²SCAN-D4": 91.4, "LC-ωPBE-D3(BJ)": 84.1, "ωB97M-V in C-PCM": 78.4}, {"member": "NH₃", "note": "Associative.", "ωB97M-V": 84.4, "PBE0-D3(BJ)": 90.9, "r²SCAN-D4": 86.9, "LC-ωPBE-D3(BJ)": 82.7, "ωB97M-V in C-PCM": 90.5}, {"member": "water, helped by NH₃", "note": "Associative.", "ωB97M-V": 42.1, "PBE0-D3(BJ)": 49.4, "r²SCAN-D4": 44.1, "LC-ωPBE-D3(BJ)": 46.1}, {"member": "water, helped by NH₄⁺", "note": "Associative.", "ωB97M-V": 69.0, "PBE0-D3(BJ)": 60.5, "r²SCAN-D4": 52.2, "LC-ωPBE-D3(BJ)": 67.1, "ωB97M-V in C-PCM": 74.4}, {"member": "water, helped by ethylenediamine", "note": "Associative.", "ωB97M-V": 37.4, "PBE0-D3(BJ)": 53.5, "r²SCAN-D4": 48.3, "LC-ωPBE-D3(BJ)": 45.8, "ωB97M-V in C-PCM": 31.1}, {"member": "OH⁻ with N(CH₃)₄⁺", "note": "Associative. Its zero leaves out the coming together of C₄H₁₂N⁺ and OH⁻ from a dilute bath, whose free energy is +6 kJ/mol by ωB97M-V at 1 mol/L, from three waters round each.", "ωB97M-V": 43.1, "PBE0-D3(BJ)": 49.3, "r²SCAN-D4": 46.3, "LC-ωPBE-D3(BJ)": 47.6, "ωB97M-V in C-PCM": 47.9}, {"member": "NH₂OH, by its O", "note": "Associative.", "ωB97M-V": 70.3, "PBE0-D3(BJ)": 79.4, "r²SCAN-D4": 74.5, "LC-ωPBE-D3(BJ)": 75.9, "ωB97M-V in C-PCM": 75.7}, {"member": "HO₂⁻, keeping its O–O bond", "note": "Associative.", "ωB97M-V": 55.0, "PBE0-D3(BJ)": 58.7, "r²SCAN-D4": 54.3, "LC-ωPBE-D3(BJ)": 55.8, "ωB97M-V in C-PCM": 53.1}, {"member": "H₂O₂, keeping its O–O bond", "note": "Associative.", "ωB97M-V": 75.7, "PBE0-D3(BJ)": 77.8, "r²SCAN-D4": 69.8, "LC-ωPBE-D3(BJ)": 82.4, "ωB97M-V in C-PCM": 73.6}, {"member": "acetic acid", "note": "Associative.", "ωB97M-V": 70.9, "PBE0-D3(BJ)": 77.5, "r²SCAN-D4": 71.4, "LC-ωPBE-D3(BJ)": 76.9, "ωB97M-V in C-PCM": 78.0}]}, {"quantity": "the path's highest free energy above the separate reactants at 25 °C, in kJ/mol", "methods_and_checks": ["Each cluster is a free molecule, whose name gives the bond that breaks after a dash, or as atoms 1 and 2 of its SMILES, and one step's rate isn't a film's etch rate. The functionals' values are def2-TZVPD single points by PySCF 2.15.1, in SMD water unless another continuum is named, on B3LYP-D4's structures, which a learned potential proposed, and with B3LYP-D4's vibrations. Any CCSD(T) is Psi4 1.11's DLPNO, with MP2's correction to the basis limit and ωB97M-V's solvation. The separate reactants are the cluster alone, and the etchant with its waters, each at 1 mol/L but for water, which is pure. Every method's barrier is along the path whose top is the lowest found by ωB97M-V, though it may start from a minimum beside that path, and every method's highest free energy is on that same path, which needn't be the lowest by the other methods. These calculations missed their check against measurements. ωB97M-V's barriers are 13 kJ/mol (17%) off on average for molecules in water, and order 49 of 53 clearly different pairs rightly, but its differences are about as far off as the measured ones are large. Against films' etch rates it's 27 kJ/mol (30%) off for Si, Ge and their compounds, and 44 (54%) too low for metals' oxides. It orders only 24 of 35 clear pairs of films rightly, and wrongly makes nitride faster than silica in dilute HF, and Ge slower than Si in H₂O₂.", {"for": ["OH⁻", "H₃O⁺ (hydrolysis)", "water, helped by HF", "water, helped by H₃PO₄", "water, helped by H₂PO₄⁻", "water, helped by H₂SO₄", "water, helped by NH₃", "water, helped by NH₄⁺", "water, helped by ethylenediamine", "OH⁻ with N(CH₃)₄⁺"], "about": "Water's own path also runs in such a bath, so a barrier above water's doesn't mean that this etchant slows the step."}, {"for": ["H₃O⁺ (hydrolysis)"], "about": "H₃O⁺ has to stay beside the bond, and one of its own few waters attacks, so its barrier is probably higher than in a bath. "}, {"for": ["two HF", "HF with H₃O⁺", "F⁻ with NH₄⁺", "HF₂⁻ with NH₄⁺", "HF with HCl", "HF with acetic acid", "HF with H₃PO₄", "H₃PO₄ with H₃O⁺", "H₂SO₄", "water, helped by H₂SO₄", "HCl", "OH⁻ with N(CH₃)₄⁺"], "about": "The etchant's parts start together, and the cost of bringing them together from a dilute bath is left out."}], "members": [{"member": "water", "ωB97M-V": 50.8, "PBE0-D3(BJ)": 50.1, "r²SCAN-D4": 45.1, "LC-ωPBE-D3(BJ)": 53.0, "CCSD(T)": 61.8, "ωB97M-V in C-PCM": 53.0}, {"member": "OH⁻", "ωB97M-V": 0.9, "PBE0-D3(BJ)": 3.6, "r²SCAN-D4": -3.1, "LC-ωPBE-D3(BJ)": 9.8, "CCSD(T)": 6.0, "ωB97M-V in C-PCM": -5.6}, {"member": "H₃O⁺ (hydrolysis)", "PBE0-D3(BJ)": 75.6, "r²SCAN-D4": 70.3, "LC-ωPBE-D3(BJ)": 79.0, "CCSD(T)": 91.0, "ωB97M-V in C-PCM": 85.6}, {"member": "HF", "ωB97M-V": 37.1, "PBE0-D3(BJ)": 42.0, "r²SCAN-D4": 33.8, "CCSD(T)": 47.8, "ωB97M-V in C-PCM": 40.2}, {"member": "F⁻", "ωB97M-V": 52.2, "PBE0-D3(BJ)": 51.1, "r²SCAN-D4": 40.2, "LC-ωPBE-D3(BJ)": 62.9, "CCSD(T)": 56.1, "ωB97M-V in C-PCM": 43.7}, {"member": "HF₂⁻", "ωB97M-V": 41.5, "PBE0-D3(BJ)": 40.8, "r²SCAN-D4": 29.4, "LC-ωPBE-D3(BJ)": 52.4, "CCSD(T)": 50.0, "ωB97M-V in C-PCM": 33.2}, {"member": "two HF", "ωB97M-V": 42.4, "PBE0-D3(BJ)": 41.3, "r²SCAN-D4": 30.2, "LC-ωPBE-D3(BJ)": 45.7, "ωB97M-V in C-PCM": 49.7}, {"member": "H₂F₃⁻", "ωB97M-V": 20.2, "PBE0-D3(BJ)": 26.3, "r²SCAN-D4": 12.3, "LC-ωPBE-D3(BJ)": 33.7, "ωB97M-V in C-PCM": 27.1}, {"member": "HF with H₃O⁺", "ωB97M-V": 39.5, "PBE0-D3(BJ)": 39.6, "r²SCAN-D4": 35.7, "LC-ωPBE-D3(BJ)": 44.5, "CCSD(T)": 47.9, "ωB97M-V in C-PCM": 43.6}, {"member": "F⁻ with NH₄⁺", "ωB97M-V": 62.1, "PBE0-D3(BJ)": 56.5, "r²SCAN-D4": 50.0, "LC-ωPBE-D3(BJ)": 70.9, "ωB97M-V in C-PCM": 51.2}, {"member": "HF₂⁻ with NH₄⁺", "ωB97M-V": 41.6, "PBE0-D3(BJ)": 43.4, "r²SCAN-D4": 34.5, "LC-ωPBE-D3(BJ)": 50.1, "ωB97M-V in C-PCM": 41.9}, {"member": "HF with HCl", "ωB97M-V": 37.4, "PBE0-D3(BJ)": 37.5, "r²SCAN-D4": 33.2, "LC-ωPBE-D3(BJ)": 41.3, "ωB97M-V in C-PCM": 37.3}, {"member": "HF with acetic acid", "ωB97M-V": 34.0, "PBE0-D3(BJ)": 38.5, "r²SCAN-D4": 31.5, "LC-ωPBE-D3(BJ)": 41.4, "ωB97M-V in C-PCM": 38.6}, {"member": "HF with H₃PO₄", "PBE0-D3(BJ)": 40.3, "r²SCAN-D4": 31.8, "LC-ωPBE-D3(BJ)": 47.9, "ωB97M-V in C-PCM": 55.1}, {"member": "water, helped by HF", "ωB97M-V": 60.1, "PBE0-D3(BJ)": 58.5, "r²SCAN-D4": 48.6, "LC-ωPBE-D3(BJ)": 62.0, "ωB97M-V in C-PCM": 73.3}, {"member": "H₃PO₄", "ωB97M-V": 51.5, "PBE0-D3(BJ)": 52.1, "r²SCAN-D4": 46.5, "LC-ωPBE-D3(BJ)": 55.7, "ωB97M-V in C-PCM": 51.2}, {"member": "H₂PO₄⁻", "ωB97M-V": 32.7, "PBE0-D3(BJ)": 29.2, "r²SCAN-D4": 23.5, "LC-ωPBE-D3(BJ)": 30.3, "ωB97M-V in C-PCM": 28.0}, {"member": "H₃PO₄ with H₃O⁺", "ωB97M-V": 69.2, "PBE0-D3(BJ)": 63.1, "r²SCAN-D4": 58.6, "LC-ωPBE-D3(BJ)": 68.5, "ωB97M-V in C-PCM": 85.1}, {"member": "water, helped by H₃PO₄", "ωB97M-V": 49.4, "LC-ωPBE-D3(BJ)": 50.9, "ωB97M-V in C-PCM": 53.8}, {"member": "water, helped by H₂PO₄⁻", "ωB97M-V": 43.3, "PBE0-D3(BJ)": 35.9, "r²SCAN-D4": 29.5, "LC-ωPBE-D3(BJ)": 40.2, "ωB97M-V in C-PCM": 40.4}, {"member": "H₂SO₄", "ωB97M-V": 71.2, "PBE0-D3(BJ)": 70.9, "r²SCAN-D4": 67.8, "LC-ωPBE-D3(BJ)": 73.3, "ωB97M-V in C-PCM": 71.7}, {"member": "water, helped by H₂SO₄", "ωB97M-V": 63.2, "PBE0-D3(BJ)": 56.7, "r²SCAN-D4": 52.3, "LC-ωPBE-D3(BJ)": 59.5, "ωB97M-V in C-PCM": 65.5}, {"member": "HCl", "ωB97M-V": 80.3, "PBE0-D3(BJ)": 84.9, "r²SCAN-D4": 85.9, "LC-ωPBE-D3(BJ)": 84.1, "ωB97M-V in C-PCM": 78.4}, {"member": "NH₃", "ωB97M-V": 84.4, "PBE0-D3(BJ)": 85.2, "r²SCAN-D4": 77.5, "LC-ωPBE-D3(BJ)": 82.7, "ωB97M-V in C-PCM": 90.5}, {"member": "water, helped by NH₃", "ωB97M-V": 37.9, "PBE0-D3(BJ)": 35.9, "r²SCAN-D4": 27.1, "LC-ωPBE-D3(BJ)": 41.3, "ωB97M-V in C-PCM": 43.0}, {"member": "water, helped by NH₄⁺", "ωB97M-V": 69.0, "PBE0-D3(BJ)": 60.5, "r²SCAN-D4": 52.2, "LC-ωPBE-D3(BJ)": 67.1, "ωB97M-V in C-PCM": 74.4}, {"member": "water, helped by ethylenediamine", "ωB97M-V": 21.2, "PBE0-D3(BJ)": 20.4, "r²SCAN-D4": 12.8, "LC-ωPBE-D3(BJ)": 21.1, "ωB97M-V in C-PCM": 22.6}, {"member": "OH⁻ with N(CH₃)₄⁺", "ωB97M-V": -4.0, "PBE0-D3(BJ)": -2.3, "r²SCAN-D4": -7.1, "LC-ωPBE-D3(BJ)": 3.0, "ωB97M-V in C-PCM": -14.0}, {"member": "NH₂OH, by its O", "ωB97M-V": 70.3, "PBE0-D3(BJ)": 73.1, "r²SCAN-D4": 65.5, "LC-ωPBE-D3(BJ)": 75.9, "ωB97M-V in C-PCM": 75.7}, {"member": "HO₂⁻, keeping its O–O bond", "ωB97M-V": 36.9, "PBE0-D3(BJ)": 33.6, "r²SCAN-D4": 26.1, "LC-ωPBE-D3(BJ)": 43.5, "ωB97M-V in C-PCM": 26.2}, {"member": "H₂O₂, keeping its O–O bond", "ωB97M-V": 75.7, "PBE0-D3(BJ)": 77.8, "r²SCAN-D4": 69.8, "LC-ωPBE-D3(BJ)": 82.4, "ωB97M-V in C-PCM": 73.6}, {"member": "acetic acid", "ωB97M-V": 70.9, "PBE0-D3(BJ)": 75.6, "r²SCAN-D4": 70.1, "LC-ωPBE-D3(BJ)": 76.9, "ωB97M-V in C-PCM": 78.0}]}, {"quantity": "the free energy of the whole reaction with the neutral reagent, between separate molecules with no explicit water at 25 °C, in kJ/mol", "methods_and_checks": ["Each cluster is a free molecule, whose name gives the bond that breaks after a dash, or as atoms 1 and 2 of its SMILES, and one step's rate isn't a film's etch rate. The functionals' values are def2-TZVPD single points by PySCF 2.15.1, in SMD water unless another continuum is named, on B3LYP-D4's structures, which a learned potential proposed, and with B3LYP-D4's vibrations. Any CCSD(T) is Psi4 1.11's DLPNO, with MP2's correction to the basis limit and ωB97M-V's solvation. The separate reactants are the cluster alone, and the etchant with its waters, each at 1 mol/L but for water, which is pure.", "Against eight measured equilibria, ωB97M-V's net reactions are 28 kJ/mol (109%) too favourable for the four in which HF replaces a borate's OH, and 6 (47%) off on average for the rest.", {"for": ["HF"], "about": "Against the NBS tables (Wagman et al., J. Phys. Chem. Ref. Data 11, Suppl. 2, 1982), ωB97M-V in SMD hydrates a lone HF 14 kJ/mol (43%) too weakly, and a water 4 kJ/mol (16%) too strongly, which by itself makes the side with HF too high."}], "members": [{"member": "water", "ωB97M-V": 1.9, "PBE0-D3(BJ)": 2.2, "r²SCAN-D4": 1.5, "LC-ωPBE-D3(BJ)": 3.6, "CCSD(T)": 3.9, "ωB97M-V in C-PCM": 2.9}, {"member": "HF", "ωB97M-V": -26.9, "PBE0-D3(BJ)": -25.4, "r²SCAN-D4": -29.9, "LC-ωPBE-D3(BJ)": -23.7, "CCSD(T)": -26.3, "ωB97M-V in C-PCM": -23.3}, {"member": "H₃PO₄", "ωB97M-V": 15.3, "PBE0-D3(BJ)": 15.3, "r²SCAN-D4": 15.9, "LC-ωPBE-D3(BJ)": 15.0, "CCSD(T)": 15.6, "ωB97M-V in C-PCM": 17.3}, {"member": "H₂SO₄", "ωB97M-V": 27.6, "PBE0-D3(BJ)": 27.9, "r²SCAN-D4": 27.7, "LC-ωPBE-D3(BJ)": 27.6, "CCSD(T)": 28.1, "ωB97M-V in C-PCM": 28.4}, {"member": "HCl", "ωB97M-V": 18.6, "PBE0-D3(BJ)": 14.2, "r²SCAN-D4": 17.5, "LC-ωPBE-D3(BJ)": 18.8, "CCSD(T)": 21.2, "ωB97M-V in C-PCM": 25.6}, {"member": "NH₃", "ωB97M-V": 42.1, "PBE0-D3(BJ)": 40.6, "r²SCAN-D4": 44.9, "LC-ωPBE-D3(BJ)": 40.3, "CCSD(T)": 45.6, "ωB97M-V in C-PCM": 49.0}, {"member": "NH₂OH, by its O", "ωB97M-V": 17.3, "PBE0-D3(BJ)": 19.2, "r²SCAN-D4": 16.4, "LC-ωPBE-D3(BJ)": 21.2, "CCSD(T)": 18.0, "ωB97M-V in C-PCM": 21.0}, {"member": "H₂O₂, keeping its O–O bond", "ωB97M-V": 32.0, "PBE0-D3(BJ)": 33.8, "r²SCAN-D4": 29.2, "LC-ωPBE-D3(BJ)": 36.5, "CCSD(T)": 33.0, "ωB97M-V in C-PCM": 32.4}, {"member": "acetic acid", "ωB97M-V": 29.6, "PBE0-D3(BJ)": 31.5, "r²SCAN-D4": 30.0, "LC-ωPBE-D3(BJ)": 32.5, "CCSD(T)": 30.3, "ωB97M-V in C-PCM": 30.8}], "agreement": {"margin": 4.0, "all methods": {"on_each_member's_sign": {"agree": 8, "disagree": 0, "too_close_to_tell": 1}, "on_each_pair's_order": {"agree": 28, "disagree": 1, "too_close_to_tell": 7}}, "PBE0-D3(BJ) against ωB97M-V": {"on_each_member's_sign": {"agree": 8, "disagree": 0, "too_close_to_tell": 1}, "on_each_pair's_order": {"agree": 31, "disagree": 0, "too_close_to_tell": 5}, "mean_difference": 0.2, "mean_absolute_difference_as_percent_of_the_mean_size": 6.4, "mean_absolute_difference_in_changes_between_members_as_percent_of_their_mean_size": 9.9}, "r²SCAN-D4 against ωB97M-V": {"on_each_member's_sign": {"agree": 8, "disagree": 0, "too_close_to_tell": 1}, "on_each_pair's_order": {"agree": 30, "disagree": 0, "too_close_to_tell": 6}, "mean_difference": -0.478, "mean_absolute_difference_as_percent_of_the_mean_size": 5.7, "mean_absolute_difference_in_changes_between_members_as_percent_of_their_mean_size": 9.2}, "LC-ωPBE-D3(BJ) against ωB97M-V": {"on_each_member's_sign": {"agree": 8, "disagree": 0, "too_close_to_tell": 1}, "on_each_pair's_order": {"agree": 30, "disagree": 0, "too_close_to_tell": 6}, "mean_difference": 1.59, "mean_absolute_difference_as_percent_of_the_mean_size": 8.8, "mean_absolute_difference_in_changes_between_members_as_percent_of_their_mean_size": 11.6}, "CCSD(T) against ωB97M-V": {"on_each_member's_sign": {"agree": 8, "disagree": 0, "too_close_to_tell": 1}, "on_each_pair's_order": {"agree": 31, "disagree": 0, "too_close_to_tell": 5}, "mean_difference": 1.32, "mean_absolute_difference_as_percent_of_the_mean_size": 5.6, "mean_absolute_difference_in_changes_between_members_as_percent_of_their_mean_size": 5.5}, "ωB97M-V in C-PCM against ωB97M-V": {"on_each_member's_sign": {"agree": 8, "disagree": 0, "too_close_to_tell": 1}, "on_each_pair's_order": {"agree": 29, "disagree": 0, "too_close_to_tell": 7}, "mean_difference": 2.96, "mean_absolute_difference_as_percent_of_the_mean_size": 12.6, "mean_absolute_difference_in_changes_between_members_as_percent_of_their_mean_size": 13.0}}}]}